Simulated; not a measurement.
{"formula": "K3FeO4", "space_group": "Pnma", "property": "surface energy and band edges", "of": {"face": "(0 0 1)", "termination": "K2O, with O at 1.13 Å beneath it as cut"}, "method": {"name": "r²SCAN+U (U = 2.5 eV on Fe) on a slab", "program": "dft", "known_error": "Magnets with a gap are untested, and on ten faces of other crystals ionisation energies were on average 0.8 eV too low in r²SCAN and 0.4 eV off in HSE06, and up to 1.7 and 1.1 too low. No slab in those tests had a U."}, "notes": ["The slab was started in the crystal's magnetic order, and no other was tried at the face.", "The band edges are the crystal's own, and leave out the face's states in the gap.", "The moments are sizes, for each element's outermost atoms, however deep those lie. Each is within a sphere whose radius is about 0.4 of its atom's shortest bond, so a change in that bond at the face changes the value by that alone.", "The cut breaks 23.2 K–O (2.60 to 3.07 Å) bonds per nm², for the two new faces together.", "The slab is bare and stoichiometric. A learned potential (PET-OMat) chose its cut and starting positions, from which r²SCAN+U relaxed it, with its middle held. A reconstruction may have been missed.", "The remaining notes are on the crystal's structure and ground state.", "In our tests on oxides, the gap in r²SCAN with a U missed measured ones by 0.5 eV on average, and was about as often too wide as too narrow.", "r²SCAN+U can choose the wrong magnetic order, or give one to a crystal that really has none."], "caution": "Some of these results are doubtful; see the notes after them.", "values": {"surface_energy_J_per_m2": 0.39, "ionisation_energy_eV": 2.95, "electron_affinity_eV": 2.26, "gap_at_face_eV": 0.54, "empty_surface_states_below_conduction_bottom_eV": 0.16, "tensile_surface_stress_averaged_over_directions_N_per_m": 0.2, "outer_atoms_move_out_from_slab_middle_A": {"O": 0.08, "K": {"least": -0.18, "greatest": 0.09}}, "moment_within_spheres_of_topmost_atoms_μB": {"Fe": 2.33}, "their_moment_within_spheres_in_the_crystal_μB": {"Fe": 2.29}}, "structure": {"cell": {"a": 7.643, "b": 9.036, "c": 7.786}, "sites": [["K", "4c", 0.1703, 0.25, 0.0571], ["K", "8d", 0.0355, 0.5354, 0.2807], ["Fe", "4c", 0.2269, 0.25, 0.5079], ["O", "4c", 0.0216, 0.25, 0.4233], ["O", "4c", 0.214, 0.25, 0.7255], ["O", "8d", 0.185, 0.5786, 0.9581]], "relaxed_in": "r²SCAN+U (U = 2.5 eV on Fe)", "starting_structure": "a measured one from the Crystallography Open Database", "slab": {"atoms": 96, "thickness_A": 23.4, "surface_cell": {"a": 7.64, "b": 9.04, "gamma": 90.0}}}, "ground_state": {"method": "r²SCAN+U", "program": "dft", "energy_above_hull_meV_per_atom": 3, "magnetic_order": "ferromagnetic", "kind_of_order_is_decided_in_this_method": false}, "notes_on_the_results": {"notes": ["A calculation of the band edges in HSE06 failed.", "In the slab's middle, the orbitals that have a U started from the crystal's own filling. Near its faces they went on from a thinner slab's, which had started from that too. The free atoms were slightly shaken. Some or all of the outer Fe ions ended in another filling than the crystal's. The outer ions' other fillings weren't searched, and one may lie lower.", "The remaining notes are on the crystal's structure and ground state.", "The magnetic order is undecided, since the lowest states are too close to rank with confidence.", "The gap depends on the order: in r²SCAN+U and on the same k-points, another state, with opposed spins and no net moment, has a gap that is 0.13 eV wider."]}, "run_times": {"this_property": ["The learned potential PET-OMat, first guess at the structure, which DFT may not use (32 atoms): 21 s on 4 vCPUs (AMD EPYC).", "The learned potential PET-OMat, screening and relaxations of candidate slabs, 7 runs: from 12 s (at most 96 atoms) to 13 min (at most 96 atoms, 10 faces) on 16 vCPUs, summing to 40 min.", "r²SCAN+U relaxation in a fixed cell, 7 runs (spin-polarised): from 3.9 min (32 atoms, 56 k-points, 6 steps) to 11 min (64 atoms, 9 k-points, cell with vacuum, 20 steps) on 16 vCPUs (Intel Xeon), summing to 52 min.", "r²SCAN+U relaxation in a fixed cell, 3 runs (160 atoms, spin-polarised, cell with vacuum): from 20 min (3 k-points, 15 steps) to 52 min (3 k-points, 11 steps) on 32 vCPUs (Intel Xeon), summing to 1.8 h.", "r²SCAN+U single point, 11 runs (spin-polarised): from 30 s (32 atoms, 60 k-points) to 7.9 min (160 atoms, 4 k-points, cell with vacuum) on 16 vCPUs, summing to 30 min.", "r²SCAN+U single point (160 atoms, 14 k-points, spin-polarised, cell with vacuum): 20 min on 32 vCPUs (Intel Xeon).", "r²SCAN+U single point with band energies, 4 runs (spin-polarised): from 13 s (32 atoms, 3×3×3 k-mesh, bands at 1 k-point) to 18 min (96 atoms, 16 k-points, bands at 17 k-points, cell with vacuum) on 16 vCPUs (Intel Xeon), summing to 34 min.", "HSE06 single point (32 atoms, 3×3×3 k-mesh, spin-polarised): 68 s on 16 vCPUs (Intel Xeon 6975P-C).", "HSE06 single point, unfinished (64 atoms, 6 k-points, spin-polarised, cell with vacuum): 5.0 h on 32 vCPUs (Intel Xeon).", "HSE06 single point (64 atoms, 6 k-points, spin-polarised, cell with vacuum): 1.9 h on 32 vCPUs (Intel Xeon).", "Together these used 330 vCPU-hours.", "These runs were for 4 cuts of its faces together."]}}